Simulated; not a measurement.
{"material": "amorphous In₂O₃", "defect": "electrons trapped by the film itself, singly and as a closed-shell pair", "method": "These results are calculated by density functional theory, in the hybrid HSE06 unless a key names another functional. The film is modelled by 6 periodic cells, with no surface, which were chosen from 8 for a low energy and a wide gap. First the learned potential PET-MAD-S 1.6 quenched them from the melt at about 60 K/ps, with springs to keep hot anions from pairing. r²SCAN then aged each by keeping whichever of over 100 local disturbances lowered it, and r²SCAN+rVV10 relaxed it to zero stress. Plain r²SCAN then relaxed its atoms once more. Each site is one cell, with the deepest trap that was found in it at each charge. A pair can lie elsewhere than a single carrier, or switch several bonds, so U needn't be one trap's. Our plane-wave PAW DFT code relaxed each charge at fixed volume and spin, first in r²SCAN (500 eV) from distorted starts and from the neighbouring charges' structures, and then in HSE06 (450 eV) from the best of those, at the k-point (¼, ¼, ¼), with Γ too for the band edges. Spin–orbit coupling and zero-point motion are left out. Charged cells have Kumagai and Oba's correction, and vertical levels that of Gake et al., both in our own code, with the film's dielectric constants from perturbation theory in r²SCAN, at Γ in one to three of its cells.", "known_error": "In our tests, mostly on vacancies, H and main-group guests in oxides and nitrides, a site's thermodynamic level in HSE06 moved by 0.05 eV in VASP at the same structures (root mean square), by 0.2 in a cell four times as large, and by 0.2 with 60% more starts, which moved a mean of six sites by 0.1. Most hardly moved, and a few by 1 eV or more. Those starts moved HSE06's vertical levels by 0.4 eV, and formation energies in both HSE06 and r²SCAN by 0.2, apart from two sites in Si₃N₄. Where we compared them, HSE06's gaps of such cells lay from about 1.5 eV under measured ones (SiO₂ and AlN) to about 1 over (Nb₂O₅), so whether a level near an edge is in a real film's gap isn't settled.", "check_against_measurements": "In HSE06, eleven vertical levels in amorphous oxides were 0.9 eV from measured absorption, photoemission and detrapping energies (root mean square), which misses our bar of 0.6, though an absorption also has the attraction that these leave out. The error in a change was 1.2 eV, against 2.1 for predicting none. HSE06's thermodynamic levels in two silicate glasses failed against redox potentials in melts: under 80% of pairs were in order, and changes were worse than predicting none. A melt compensates each charge and these cells don't, and the errors follow the defect's charge, by about 1 eV for each unit.", "definitions": "A level is the Fermi level at which two relaxed charges are equal in energy, whatever barrier lies between them. A vertical level keeps the atoms of its first charge, and has no attraction between electron and hole. Each method's edges are its own highest filled and lowest empty levels of the same cell with nothing added. They can be tail states, and they and the film's own traps can lie on the miscoordinated atoms that a fast quench leaves. U is the level at which a charge gains an electron less that at which it loses one. A carrier counts as spread if under about half of it lies in a sphere of 15 atoms' volume. So small a cell can't hold a shallow, hydrogen-like state. A state with no unpaired electron is spin-restricted. Each method has its own state of each charge, which is the lowest that it found, except that one with a spread carrier has to be 0.7 eV lower to count. Charges that weren't tried can be lower, as the film itself can trap further carriers. A bond is any contact within 0.45 Å of the covalent radii's sum that no third atom bridges at over 80°. An atom's spin or share is that in its Voronoi cell.", "charges_tried": ["0", "−1", "−2"], "site": "3 of 6", "the_host_cells_atoms_by_number_of_bonds_in_r2scan": {"In": {"5": 12, "6": 27, "7": 3}, "O": {"3": 9, "4": 54}}, "structure_before_relaxing_made_from_the_r2scan_host": {"lattice_angstrom": [[11.157, -0.24, 0.018], [-0.244, 11.034, -0.193], [0.017, -0.194, 11.084]], "positions_angstrom": {"In1": [0.47, 8.95, 3.51], "In2": [3.55, 8.64, 10.26], "In3": [1.09, 5.48, 7.4], "In4": [9.21, 4.5, 9.95], "In5": [7.95, 6.46, 6.85], "In6": [1.01, 10.67, 9.83], "In7": [0.74, 6.39, 1.38], "In8": [0.86, 4.03, 4.41], "In9": [8.56, 1.21, 9.35], "In10": [11.67, 1.39, 7.48], "In11": [6.11, 6.5, 10.21], "In12": [6.25, 3.25, 8.93], "In13": [3.61, 3.58, 2.26], "In14": [5.99, 6.28, 3.59], "In15": [4.14, 3.35, 5.49], "In16": [9.55, 10.64, 0.84], "In17": [5.46, 0.88, 3.47], "In18": [9.49, 3.65, 6.98], "In19": [9.84, 6.18, 4.03], "In20": [6.58, 3.97, 1.04], "In21": [2.51, 0.36, 5.22], "In22": [7.52, 0.49, 6.23], "In23": [6.46, 9.7, 0.56], "In24": [8.75, 7.3, 1.02], "In25": [5.17, 8.95, 5.55], "In26": [7.95, 8.87, 3.91], "In27": [1.12, 2.9, 10.88], "In28": [4.37, 0.89, 0.36], "In29": [7.74, 9.24, 8.67], "In30": [1.61, 0.7, 2.09], "In31": [5.0, 0.0, 8.32], "In32": [10.63, 7.41, 9.22], "In33": [3.22, 5.49, 10.63], "In34": [4.6, 6.03, 7.37], "In35": [2.7, 6.57, 4.72], "In36": [7.37, 3.56, 4.64], "In37": [2.17, 9.01, 7.15], "In38": [3.51, 8.71, 2.14], "In39": [9.76, 3.06, 2.04], "In40": [10.11, 0.87, 4.12], "In41": [3.2, 2.87, 8.47], "In42": [10.21, 9.56, 6.38], "O43": [4.48, 7.74, 3.77], "O44": [10.48, 7.41, 2.28], "O45": [2.34, 7.29, 11.41], "O46": [11.59, 2.15, 3.17], "O47": [0.45, 10.48, 7.79], "O48": [2.77, 2.06, 6.6], "O49": [2.87, 4.49, 3.97], "O50": [7.67, 5.64, 0.16], "O51": [9.03, -0.25, 7.83], "O52": [0.63, 6.06, 5.23], "O53": [3.76, 10.48, 6.22], "O54": [8.0, 10.67, 10.46], "O55": [8.98, 1.17, 2.35], "O56": [1.64, 1.67, 9.26], "O57": [5.71, 4.85, 5.12], "O58": [0.26, 1.12, 0.41], "O59": [8.79, 10.46, 4.99], "O60": [6.82, 1.4, 8.03], "O61": [1.27, 7.44, 8.21], "O62": [9.19, 7.98, 7.71], "O63": [7.86, 4.43, 8.14], "O64": [9.8, 8.12, 4.79], "O65": [3.57, 1.82, 3.9], "O66": [5.04, 8.04, 0.63], "O67": [2.92, 9.96, 8.8], "O68": [5.2, 10.19, 10.09], "O69": [8.83, 2.22, 5.49], "O70": [5.4, 2.26, 1.7], "O71": [1.91, 7.46, 2.98], "O72": [3.68, 7.68, 6.34], "O73": [5.12, 5.07, 2.12], "O74": [2.73, 2.16, 1.0], "O75": [2.94, 5.16, 6.44], "O76": [2.05, 4.72, 1.01], "O77": [7.92, 3.87, 2.69], "O78": [4.59, 1.72, 9.54], "O79": [6.85, 7.59, 5.31], "O80": [4.83, 3.87, 7.57], "O81": [2.47, 10.46, 0.33], "O82": [7.9, 6.83, 2.96], "O83": [4.1, 6.83, 9.28], "O84": [-0.35, 10.62, 2.59], "O85": [10.3, 5.34, 8.24], "O86": [6.23, 9.78, 7.26], "O87": [6.24, 10.34, 4.36], "O88": [10.07, 2.36, 8.57], "O89": [10.81, 4.73, 2.88], "O90": [7.68, 2.82, 10.48], "O91": [2.0, 4.4, 9.26], "O92": [10.4, 3.61, 0.18], "O93": [8.73, 5.08, 5.48], "O94": [10.6, 9.11, 10.46], "O95": [0.36, 3.59, 6.43], "O96": [6.38, 6.82, 8.09], "O97": [7.57, 8.02, 10.38], "O98": [6.04, 2.02, 5.14], "O99": [8.12, 9.28, 1.8], "O100": [5.14, -0.52, 1.96], "O101": [1.11, 9.32, 5.44], "O102": [5.18, 4.52, 10.42], "O103": [0.42, 0.77, 5.58], "O104": [10.32, 6.18, 10.9], "O105": [2.32, 10.29, 3.16]}}, "gap_in_hse06_ev": 2.2, "gap_in_r2scan_ev": 1.2, "levels": [{"charges": "0/−1", "above_valence_edge_in_hse06_ev": null, "below_conduction_edge_in_hse06_ev": null, "notes_on_hse06": ["Here there is no value, as a carrier is spread over the cell at charge −1."]}, {"charges": "−1/−2", "above_valence_edge_in_hse06_ev": null, "below_conduction_edge_in_hse06_ev": null, "notes_on_hse06": ["Here there is no value, as a carrier is spread over the cell at charge −1 and −2."]}, {"charges": "0/−2", "above_valence_edge_in_hse06_ev": null, "below_conduction_edge_in_hse06_ev": null, "notes_on_hse06": ["Here there is no value, as a carrier is spread over the cell at charge −2."]}], "gained_by_the_glass_itself_in_hse06_ev": 0.13, "gained_by_the_glass_itself_in_r2scan_ev": 0.05, "states_in_hse06": [{"charge": "0", "unpaired_electrons": 0, "lowest_of_the_charges_tried_at_fermi_levels": "throughout the gap", "unpaired_electrons_tried_in_either_method": [0], "starts": {"HSE06": 1, "r²SCAN": 3}, "largest_force_ev_per_angstrom": 0.009, "relaxed_positions_of_atoms_that_moved_over_0.15_angstrom": {"In1": [0.58, 9.03, 3.45], "In5": [8.02, 6.69, 6.64], "In11": [6.17, 6.37, 10.08], "In17": [5.58, 1.0, 3.47], "In21": [2.64, 0.6, 5.19], "In32": [10.72, 7.35, 9.34], "In38": [3.59, 8.91, 2.25], "In42": [10.11, 9.41, 6.47], "O44": [10.45, 7.44, 2.47], "O45": [2.04, 7.18, 11.07], "O51": [8.92, -0.34, 7.78], "O62": [9.18, 7.96, 7.94], "O63": [7.93, 4.26, 8.28], "O64": [9.31, 7.8, 5.24], "O65": [3.7, 1.96, 3.91], "O66": [4.82, 8.11, 0.73], "O71": [1.97, 7.55, 2.85], "O79": [6.64, 7.61, 5.26], "O85": [10.38, 5.27, 8.36], "O86": [6.1, 9.63, 7.39], "O88": [10.08, 2.21, 8.51], "O96": [6.48, 6.65, 7.99], "O97": [7.41, 7.99, 10.45], "O101": [0.78, 9.02, 5.46], "O103": [0.58, 0.79, 5.52], "O104": [10.24, 6.21, 11.03]}}, {"charge": "−1", "unpaired_electrons": 1, "carriers": "some spread over the cell", "atoms_with_most_spin": [{"atom": "In38", "spin": 0.02, "bonds": "O at 2.09, O at 2.13, O at 2.19, O at 2.20, O at 2.21 Å"}], "unpaired_electrons_tried_in_either_method": [1], "starts": {"HSE06": 6, "r²SCAN": 21}, "largest_force_ev_per_angstrom": 0.008, "relaxed_positions_of_atoms_that_moved_over_0.15_angstrom": {"In1": [0.59, 9.03, 3.46], "In5": [8.02, 6.69, 6.65], "In11": [6.15, 6.39, 10.1], "In17": [5.59, 1.0, 3.47], "In21": [2.64, 0.6, 5.18], "In32": [10.72, 7.35, 9.34], "In38": [3.59, 8.9, 2.24], "In42": [10.11, 9.41, 6.48], "O44": [10.45, 7.45, 2.47], "O45": [2.05, 7.18, 11.08], "O62": [9.19, 7.96, 7.95], "O63": [7.93, 4.27, 8.28], "O64": [9.31, 7.8, 5.24], "O65": [3.7, 1.96, 3.91], "O66": [4.84, 8.1, 0.72], "O71": [1.97, 7.54, 2.85], "O79": [6.64, 7.61, 5.27], "O85": [10.38, 5.27, 8.37], "O86": [6.11, 9.65, 7.37], "O96": [6.48, 6.67, 8.01], "O97": [7.43, 7.99, 10.46], "O101": [0.78, 9.03, 5.47], "O103": [0.58, 0.79, 5.52], "O104": [10.24, 6.21, 11.03]}}, {"charge": "−2", "unpaired_electrons": 0, "carriers": "some spread over the cell", "unpaired_electrons_tried_in_either_method": [0], "starts": {"HSE06": 1, "r²SCAN": 51}, "largest_force_ev_per_angstrom": 0.005, "relaxed_positions_of_atoms_that_moved_over_0.15_angstrom": {"In1": [0.59, 9.03, 3.46], "In5": [8.02, 6.69, 6.66], "In17": [5.59, 1.0, 3.47], "In21": [2.64, 0.6, 5.18], "In32": [10.72, 7.35, 9.35], "In38": [3.59, 8.89, 2.23], "In42": [10.11, 9.41, 6.48], "O44": [10.45, 7.45, 2.47], "O45": [2.05, 7.18, 11.08], "O62": [9.19, 7.97, 7.95], "O63": [7.92, 4.28, 8.28], "O64": [9.31, 7.8, 5.25], "O65": [3.7, 1.96, 3.9], "O66": [4.85, 8.08, 0.7], "O71": [1.97, 7.54, 2.85], "O79": [6.64, 7.61, 5.28], "O85": [10.38, 5.28, 8.36], "O86": [6.12, 9.68, 7.35], "O96": [6.49, 6.69, 8.02], "O97": [7.44, 8.0, 10.46], "O101": [0.78, 9.02, 5.47], "O103": [0.57, 0.79, 5.51], "O104": [10.25, 6.21, 11.03]}}]}